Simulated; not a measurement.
{"material": "amorphous Al₂O₃ on GaSb", "family": "amorphous insulators on silicon, germanium and other cubic channels", "design": {"channel": "GaSb", "host": "Al", "guest": "Al", "share": 0.2, "nitrogen": 0}, "what": "one periodic stack of amorphous Al₂O₃ and GaSb(001), with two interfaces", "formula": "Al74Ga48O123Sb40", "method": "A stack is periodic, with two abrupt interfaces on GaSb(001), and has no native oxide, interlayer, hydrogen or fixed charge. Both of the channel's faces end in Ga. The insulator has just enough extra anions to take the electrons of the faces' cut bonds. The insulator was melted and quenched between the faces by the learned potential PET-MAD, with every mass set to 25 u, under restraints that keep the channel whole, its back bonds free of anions, the anions apart and the film unpolarised. Then r²SCAN relaxed it for up to about eight steps at one k-point, with the channel's inner planes held, and lined up the two sides by the potentials at their atoms. The insulator's edges are medians over 6 cells of the glass alone, which PET-MAD quenched and r²SCAN relaxed. They are from PBE0 with 1/ε∞ of exact exchange, in one snapshot of PET-MAD's zero-point and 300 K vibrations. The channel's edges are HSE06's at r²SCAN's lattice, with the valence edge raised as spin–orbit coupling raises r²SCAN's. The code is our DFT code, but for the channel's lattice and spin–orbit shift and the glass's ε∞, which are VASP's.", "check_against_measurements": {"summary": "This method failed its check, against internal photoemission from one group on 12 channels and photoemission from seven groups on silicon. Between channels, a change in the insulator's conduction edge over the channel's valence edge was 0.68 eV off (root mean square), where 0.5 was allowed and predicting no change gives 0.70. A change of insulator was 0.69 eV off for electrons, against 0.64, and 0.87 for holes, against 0.92. Without silica, both were about twice as far off as predicting no change. Against internal photoemission, the conduction edges of insulators other than silica lay 0.5 eV too low on silicon, on average, and 0.5 eV too high on germanium. Barriers for holes were 0.7 eV too high on average, and Al₂O₃'s and HfO₂'s on silicon 0.9 to 2.3 eV too high. Nine of the alloy channels weren't compared, SiGe among them. The channel's gap, which the barrier for electrons subtracts, is unchecked, as are the density, the permittivity and the bonds.", "properties": {}}, "caveats": ["The potential feels no long-range field, and it sets where the ions near the interface end up, and so the interface's dipole. Melting eight pairs again in r²SCAN moved their mean barriers by up to 0.7 eV, and the standard errors leave that out.", "A stack has a gap if r²SCAN gives it over 0.3 eV at its one k-point. The others are averaged in, and the mean is unsound if they are the majority.", "By our own rule, a cell is partly crystallised if its cations' strongest Bragg peak is over half a perfect crystal's. Glassy ones have 0.15 to 0.4 of it, and some lie between.", "The hybrid's gaps of these glasses can miss those of real films by about 2 eV either way. Silica's is 9.9 eV against a measured 8.9 (Afanas'ev and Stesmans, 2000)."], "against_photoemission": "In this design's mean, the insulator's conduction edge over the channel's valence edge is 0.17 eV below one group's measured value, and the barrier for holes is 1.37 eV above what follows from that group's gap of the insulator.", "this_stack": {"electron_barrier_ev": 1.992, "hole_barrier_ev": 4.741, "r2scan_gap_at_one_k_point_ev": 1.071}, "mean_of_all_stacks": {"electron_barrier_ev": 2.362, "hole_barrier_ev": 4.372, "percent_with_a_gap": 100.0}, "partly_crystallised": false, "strongest_bragg_peak_of_the_cations": 0.185, "mean_atom_of_the_channel_faces": {"bonds_to_insulator_anions": 2.0, "bonds_to_insulator_cations": 0.438, "bonds_along_the_face": 0.0, "share_with_under_four_bonds": 0.188}, "largest_force_left_ev_angstrom": 0.148, "quench_ps": 13.8, "structure_from_learned_potential": {"lattice_angstrom": [[12.272, 0.0, 0.0], [0.0, 12.272, 0.0], [0.0, 0.0, 32.76]], "sites_fractional": [["Ga", 0.0268, 0.0306, 0.4507], ["Ga", 0.2345, 0.2612, 0.4739], ["Ga", 0.0114, 0.5458, 0.4707], ["Ga", 0.221, 0.7226, 0.4524], ["Ga", 0.5422, 0.0216, 0.4654], ["Ga", 0.7421, 0.2515, 0.4622], ["Ga", 0.4738, 0.4322, 0.4922], ["Ga", 0.7764, 0.7453, 0.4805], ["Sb", 0.1204, 0.3901, 0.4265], ["Sb", 0.3768, 0.1311, 0.428], ["Sb", 0.1279, 0.8786, 0.4129], ["Sb", 0.391, 0.615, 0.4282], ["Sb", 0.61, 0.3891, 0.4251], ["Sb", 0.8729, 0.1378, 0.4147], ["Sb", 0.6439, 0.8694, 0.4245], ["Sb", 0.8675, 0.6296, 0.4208], ["Ga", 0.0072, 0.263, 0.3746], ["Ga", 0.2628, 0.0106, 0.3746], ["Ga", 0.9946, 0.7474, 0.3727], ["Ga", 0.255, 0.5054, 0.3777], ["Ga", 0.4975, 0.2501, 0.3771], ["Ga", 0.7482, 0.9981, 0.3739], ["Ga", 0.5018, 0.7519, 0.3783], ["Ga", 0.7456, 0.5011, 0.3754], ["Sb", 0.125, 0.125, 0.3278], ["Sb", 0.375, 0.375, 0.3278], ["Sb", 0.125, 0.625, 0.3278], ["Sb", 0.375, 0.875, 0.3278], ["Sb", 0.625, 0.125, 0.3278], ["Sb", 0.875, 0.375, 0.3278], ["Sb", 0.625, 0.625, 0.3278], ["Sb", 0.875, 0.875, 0.3278], ["Ga", 0.0, 0.0, 0.281], ["Ga", 0.25, 0.25, 0.281], ["Ga", 0.0, 0.5, 0.281], ["Ga", 0.25, 0.75, 0.281], ["Ga", 0.5, 0.0, 0.281], ["Ga", 0.75, 0.25, 0.281], ["Ga", 0.5, 0.5, 0.281], ["Ga", 0.75, 0.75, 0.281], ["Sb", 0.125, 0.375, 0.2341], ["Sb", 0.375, 0.125, 0.2341], ["Sb", 0.125, 0.875, 0.2341], ["Sb", 0.375, 0.625, 0.2341], ["Sb", 0.625, 0.375, 0.2341], ["Sb", 0.875, 0.125, 0.2341], ["Sb", 0.625, 0.875, 0.2341], ["Sb", 0.875, 0.625, 0.2341], ["Ga", 0.0, 0.25, 0.1873], ["Ga", 0.25, 0.0, 0.1873], ["Ga", 0.0, 0.75, 0.1873], ["Ga", 0.25, 0.5, 0.1873], ["Ga", 0.5, 0.25, 0.1873], ["Ga", 0.75, 0.0, 0.1873], ["Ga", 0.5, 0.75, 0.1873], ["Ga", 0.75, 0.5, 0.1873], ["Sb", 0.125, 0.125, 0.1405], ["Sb", 0.375, 0.375, 0.1405], ["Sb", 0.125, 0.625, 0.1405], ["Sb", 0.375, 0.875, 0.1405], ["Sb", 0.625, 0.125, 0.1405], ["Sb", 0.875, 0.375, 0.1405], ["Sb", 0.625, 0.625, 0.1405], ["Sb", 0.875, 0.875, 0.1405], ["Ga", 0.005, 0.9994, 0.0932], ["Ga", 0.2566, 0.2447, 0.0906], ["Ga", 0.0061, 0.4938, 0.0949], ["Ga", 0.2473, 0.7567, 0.095], ["Ga", 0.5049, 0.9969, 0.0898], ["Ga", 0.7454, 0.2571, 0.0954], ["Ga", 0.504, 0.4981, 0.0929], ["Ga", 0.7451, 0.7538, 0.0934], ["Sb", 0.1331, 0.3814, 0.0449], ["Sb", 0.387, 0.1248, 0.0394], ["Sb", 0.1417, 0.8859, 0.0451], ["Sb", 0.3748, 0.6335, 0.0516], ["Sb", 0.6351, 0.3814, 0.0444], ["Sb", 0.8632, 0.1228, 0.0525], ["Sb", 0.6228, 0.8659, 0.0399], ["Sb", 0.89, 0.6342, 0.0538], ["Ga", 0.0044, 0.2347, 0.0125], ["Ga", 0.291, 0.9697, 0.9909], ["Ga", 0.0024, 0.7627, 0.0058], ["Ga", 0.2256, 0.5505, 0.0047], ["Ga", 0.4961, 0.2754, 0.9953], ["Ga", 0.7804, 0.975, 0.0021], ["Ga", 0.4729, 0.7501, 0.9932], ["Ga", 0.7519, 0.5385, 0.0076], ["O", 0.7361, 0.6215, 0.9642], ["O", 0.9875, 0.84, 0.7003], ["Al", 0.7117, 0.9447, 0.9071], ["Al", 0.7395, 0.1104, 0.8469], ["Al", 0.9588, 0.3132, 0.5683], ["O", 0.7236, 0.4247, 0.7492], ["O", 0.3914, 0.4125, 0.5844], ["O", 0.129, 0.1329, 0.4712], ["O", 0.6385, 0.0836, 0.8837], ["Al", 0.5549, 0.3665, 0.8271], ["O", 0.7888, 0.3789, 0.6686], ["Al", 0.9103, 0.8876, 0.941], ["O", 0.8753, 0.155, 0.8639], ["O", 0.5763, 0.2773, 0.7874], ["O", 0.4511, 0.0532, 0.7854], ["Al", 0.1505, 0.6412, 0.614], ["Al", 0.3552, 0.9657, 0.7678], ["O", 0.5987, 0.8788, 0.9253], ["Al", 0.7689, 0.4377, 0.8006], ["Al", 0.9374, 0.6048, 0.6536], ["O", 0.0508, 0.7032, 0.6532], ["Al", 0.0584, 0.1338, 0.5183], ["Al", 0.8809, 0.8182, 0.7381], ["O", 0.329, 0.0506, 0.6596], ["Al", 0.9121, 0.2357, 0.7344], ["Al", 0.3568, 0.8014, 0.5884], ["Al", 0.182, 0.1988, 0.5839], ["O", 0.422, 0.3998, 0.9879], ["Al", 0.5291, 0.4701, 0.591], ["O", 0.3466, 0.3202, 0.6634], ["O", 0.5907, 0.4655, 0.9339], ["Al", 0.2383, 0.5587, 0.7388], ["O", 0.6495, 0.9259, 0.5949], ["O", 0.8106, 0.8231, 0.9093], ["Al", 0.4654, 0.907, 0.9208], ["O", 0.3717, 0.8997, 0.718], ["O", 0.5257, 0.5218, 0.5354], ["O", 0.6764, 0.6483, 0.8804], ["O", 0.995, 0.5016, 0.6235], ["O", 0.2094, 0.9985, 0.7762], ["O", 0.6296, 0.582, 0.5954], ["O", 0.8962, 0.586, 0.889], ["O", 0.7996, 0.9699, 0.855], ["O", 0.6915, 0.0872, 0.7962], ["Al", 0.5027, 0.5368, 0.6952], ["O", 0.5296, 0.3963, 0.7148], ["O", 0.1908, 0.8041, 0.832], ["O", 0.6844, 0.7063, 0.5201], ["Al", 0.7623, 0.8615, 0.8183], ["Al", 0.8217, 0.4536, 0.7116], ["O", 0.9965, 0.9863, 0.9108], ["Al", 0.9824, 0.8597, 0.6439], ["Al", 0.6397, 0.3385, 0.9177], ["O", 0.5092, 0.1656, 0.6437], ["Al", 0.6314, 0.6032, 0.9299], ["Al", 0.2892, 0.0926, 0.8982], ["Al", 0.1556, 0.935, 0.5722], ["O", 0.8464, 0.7467, 0.8322], ["Al", 0.3897, 0.3557, 0.7147], ["Al", 0.5841, 0.6505, 0.5486], ["O", 0.4693, 0.513, 0.6423], ["O", 0.3739, 0.2095, 0.8832], ["Al", 0.7925, 0.062, 0.7555], ["Al", 0.8284, 0.2523, 0.6516], ["Al", 0.6319, 0.623, 0.8282], ["Al", 0.7568, 0.3512, 0.5684], ["Al", 0.6538, 0.0032, 0.5491], ["O", 0.2862, 0.6043, 0.7885], ["Al", 0.9342, 0.6511, 0.8053], ["O", 0.332, 0.2686, 0.7485], ["O", 0.3299, 0.3919, 0.4976], ["O", 0.6566, 0.7709, 0.6453], ["Al", 0.2072, 0.2914, 0.7707], ["Al", 0.7959, 0.9132, 0.5992], ["O", 0.9788, 0.2466, 0.5242], ["O", 0.504, 0.6423, 0.9537], ["O", 0.1136, 0.6641, 0.4849], ["Al", 0.4865, 0.8021, 0.8298], ["O", 0.8277, 0.9151, 0.7736], ["O", 0.7465, 0.7842, 0.7169], ["Al", 0.3641, 0.3489, 0.8729], ["O", 0.6357, 0.1451, 0.4788], ["O", 0.872, 0.5292, 0.8009], ["O", 0.4282, 0.0438, 0.914], ["O", 0.1039, 0.3541, 0.6799], ["Al", 0.3815, 0.5588, 0.8281], ["Al", 0.0289, 0.7197, 0.5255], ["O", 0.4161, 0.4167, 0.8261], ["O", 0.903, 0.8863, 0.9964], ["O", 0.794, 0.9997, 0.9465], ["O", 0.8759, 0.5805, 0.6989], ["O", 0.0591, 0.6057, 0.8302], ["O", 0.6287, 0.14, 0.5666], ["Al", 0.9404, 0.0256, 0.8624], ["O", 0.4135, 0.8358, 0.8759], ["O", 0.2182, 0.2508, 0.5315], ["O", 0.9992, 0.7704, 0.9472], ["O", 0.721, 0.3039, 0.5193], ["O", 0.0999, 0.2219, 0.7412], ["O", 0.642, 0.4785, 0.8256], ["O", 0.8374, 0.6325, 0.6156], ["O", 0.119, 0.6496, 0.9907], ["O", 0.7978, 0.975, 0.5493], ["Al", 0.6265, 0.0973, 0.6847], ["Al", 0.1618, 0.9478, 0.8241], ["O", 0.495, 0.7506, 0.5717], ["O", 0.1611, 0.1629, 0.6392], ["Al", 0.1836, 0.0275, 0.6577], ["O", 0.9421, 0.2056, 0.6804], ["Al", 0.2685, 0.8362, 0.8787], ["Al", 0.5157, 0.1596, 0.9001], ["O", 0.9728, 0.0226, 0.5041], ["Al", 0.3434, 0.4465, 0.6339], ["O", 0.5623, 0.2339, 0.9458], ["O", 0.5615, 0.2938, 0.8731], ["Al", 0.3501, 0.3118, 0.5468], ["Al", 0.8641, 0.3028, 0.8711], ["O", 0.7943, 0.3157, 0.8252], ["O", 0.7116, 0.1671, 0.6485], ["O", 0.2956, 0.5486, 0.9555], ["Al", 0.6126, 0.2119, 0.6129], ["Al", 0.114, 0.6885, 0.9382], ["Al", 0.4424, 0.4995, 0.9508], ["O", 0.5701, 0.9631, 0.6743], ["O", 0.0323, 0.0001, 0.8228], ["O", 0.9367, 0.38, 0.7355], ["Al", 0.7075, 0.889, 0.6815], ["O", 0.4296, 0.8523, 0.6326], ["O", 0.0002, 0.368, 0.8715], ["O", 0.9779, 0.7245, 0.7607], ["Al", 0.1899, 0.6604, 0.8262], ["O", 0.4846, 0.2896, 0.5255], ["O", 0.57, 0.1743, 0.7238], ["O", 0.0523, 0.6516, 0.5746], ["O", 0.0298, 0.1674, 0.9669], ["O", 0.1673, 0.2484, 0.8176], ["O", 0.1122, 0.0543, 0.7022], ["O", 0.3262, 0.2114, 0.5906], ["O", 0.1123, 0.5617, 0.9103], ["O", 0.3984, 0.4649, 0.901], ["O", 0.1195, 0.0776, 0.5636], ["Al", 0.0837, 0.0761, 0.7559], ["Al", 0.9326, 0.9132, 0.5355], ["Al", 0.0877, 0.2049, 0.6845], ["O", 0.9431, 0.5902, 0.5191], ["O", 0.8467, 0.2593, 0.5974], ["O", 0.268, 0.7047, 0.6038], ["O", 0.3934, 0.8301, 0.788], ["O", 0.1762, 0.4287, 0.7584], ["Al", 0.0658, 0.4314, 0.7245], ["O", 0.3516, 0.5016, 0.7107], ["Al", 0.6405, 0.3072, 0.7375], ["O", 0.4897, 0.6785, 0.7237], ["Al", 0.8157, 0.6976, 0.8842], ["Al", 0.2524, 0.5158, 0.9051], ["O", 0.4893, 0.6531, 0.8292], ["O", 0.0871, 0.3166, 0.5933], ["Al", 0.3688, 0.1874, 0.6407], ["Al", 0.4266, 0.9476, 0.6717], ["O", 0.7774, 0.3284, 0.9114], ["O", 0.2917, 0.9117, 0.568], ["O", 0.624, 0.8366, 0.8276], ["O", 0.281, 0.6069, 0.8629], ["Al", 0.0771, 0.7158, 0.7142], ["Al", 0.1019, 0.4132, 0.6321], ["Al", 0.0107, 0.5197, 0.8748], ["Al", 0.7005, 0.6327, 0.6384], ["O", 0.5492, 0.9721, 0.5172], ["Al", 0.09, 0.0846, 0.9326], ["O", 0.7706, 0.2162, 0.7371], ["O", 0.6274, 0.3519, 0.5948], ["O", 0.1493, 0.165, 0.8935], ["Al", 0.5594, 0.8261, 0.6121], ["O", 0.1135, 0.9277, 0.6284], ["Al", 0.6463, 0.681, 0.7302], ["O", 0.9287, 0.8628, 0.5906], ["O", 0.7295, 0.0138, 0.7109], ["O", 0.6472, 0.5853, 0.6875], ["O", 0.2479, 0.9793, 0.8657], ["O", 0.2108, 0.7743, 0.9186], ["Al", 0.1265, 0.2874, 0.8653], ["Al", 0.3709, 0.7606, 0.7387], ["O", 0.9034, 0.796, 0.5061], ["Al", 0.9297, 0.5635, 0.5739], ["O", 0.0777, 0.8559, 0.5383], ["O", 0.3962, 0.8687, 0.9678], ["Al", 0.6031, 0.219, 0.523], ["O", 0.2236, 0.3853, 0.8807], ["O", 0.9366, 0.1031, 0.7573], ["O", 0.2106, 0.5053, 0.6284], ["O", 0.8725, 0.4336, 0.5629], ["O", 0.099, 0.5692, 0.7148], ["Al", 0.5594, 0.1359, 0.7762], ["O", 0.8297, 0.9098, 0.6512], ["O", 0.2235, 0.0357, 0.946], ["O", 0.6773, 0.6591, 0.78], ["O", 0.2331, 0.7145, 0.7257]]}, "structure_after_r2scan": {"lattice_angstrom": [[12.272, 0.0, 0.0], [0.0, 12.272, 0.0], [0.0, 0.0, 32.76]], "sites_fractional": [["Ga", 0.02, 0.0143, 0.4505], ["Ga", 0.2267, 0.2403, 0.4743], ["Ga", 0.0067, 0.5263, 0.4686], ["Ga", 0.2143, 0.7096, 0.4539], ["Ga", 0.5358, 0.004, 0.4631], ["Ga", 0.7353, 0.2339, 0.4626], ["Ga", 0.4655, 0.3984, 0.4927], ["Ga", 0.7673, 0.7231, 0.4803], ["Sb", 0.1209, 0.3774, 0.4265], ["Sb", 0.3734, 0.1207, 0.4279], ["Sb", 0.1269, 0.8672, 0.413], ["Sb", 0.387, 0.608, 0.4294], ["Sb", 0.6057, 0.3745, 0.4267], ["Sb", 0.8717, 0.1291, 0.4152], ["Sb", 0.6431, 0.8571, 0.4235], ["Sb", 0.8656, 0.6181, 0.42], ["Ga", 0.0034, 0.2582, 0.3745], ["Ga", 0.2584, 0.0051, 0.3744], ["Ga", 0.9901, 0.742, 0.3724], ["Ga", 0.2515, 0.5017, 0.3778], ["Ga", 0.4926, 0.2431, 0.3768], ["Ga", 0.7445, 0.9929, 0.3738], ["Ga", 0.4967, 0.7455, 0.3779], ["Ga", 0.7396, 0.4944, 0.3752], ["Sb", 0.125, 0.125, 0.3278], ["Sb", 0.375, 0.375, 0.3278], ["Sb", 0.125, 0.625, 0.3278], ["Sb", 0.375, 0.875, 0.3278], ["Sb", 0.625, 0.125, 0.3278], ["Sb", 0.875, 0.375, 0.3278], ["Sb", 0.625, 0.625, 0.3278], ["Sb", 0.875, 0.875, 0.3278], ["Ga", 0.0, 0.0, 0.281], ["Ga", 0.25, 0.25, 0.281], ["Ga", 0.0, 0.5, 0.281], ["Ga", 0.25, 0.75, 0.281], ["Ga", 0.5, 0.0, 0.281], ["Ga", 0.75, 0.25, 0.281], ["Ga", 0.5, 0.5, 0.281], ["Ga", 0.75, 0.75, 0.281], ["Sb", 0.125, 0.375, 0.2341], ["Sb", 0.375, 0.125, 0.2341], ["Sb", 0.125, 0.875, 0.2341], ["Sb", 0.375, 0.625, 0.2341], ["Sb", 0.625, 0.375, 0.2341], ["Sb", 0.875, 0.125, 0.2341], ["Sb", 0.625, 0.875, 0.2341], ["Sb", 0.875, 0.625, 0.2341], ["Ga", 0.0, 0.25, 0.1873], ["Ga", 0.25, 0.0, 0.1873], ["Ga", 0.0, 0.75, 0.1873], ["Ga", 0.25, 0.5, 0.1873], ["Ga", 0.5, 0.25, 0.1873], ["Ga", 0.75, 0.0, 0.1873], ["Ga", 0.5, 0.75, 0.1873], ["Ga", 0.75, 0.5, 0.1873], ["Sb", 0.125, 0.125, 0.1405], ["Sb", 0.375, 0.375, 0.1405], ["Sb", 0.125, 0.625, 0.1405], ["Sb", 0.375, 0.875, 0.1405], ["Sb", 0.625, 0.125, 0.1405], ["Sb", 0.875, 0.375, 0.1405], ["Sb", 0.625, 0.625, 0.1405], ["Sb", 0.875, 0.875, 0.1405], ["Ga", 0.0051, 0.9989, 0.0927], ["Ga", 0.2578, 0.2414, 0.0903], ["Ga", 0.0078, 0.4903, 0.0947], ["Ga", 0.2484, 0.7551, 0.0949], ["Ga", 0.5062, 0.9941, 0.0895], ["Ga", 0.7468, 0.2548, 0.0954], ["Ga", 0.5049, 0.496, 0.0927], ["Ga", 0.7457, 0.7523, 0.0931], ["Sb", 0.1316, 0.3736, 0.0437], ["Sb", 0.3858, 0.1172, 0.0387], ["Sb", 0.1398, 0.8806, 0.0441], ["Sb", 0.3726, 0.6275, 0.051], ["Sb", 0.6341, 0.3759, 0.0438], ["Sb", 0.8593, 0.1172, 0.051], ["Sb", 0.6227, 0.8611, 0.0384], ["Sb", 0.8897, 0.6307, 0.0536], ["Ga", 0.0073, 0.2209, 0.012], ["Ga", 0.2925, 0.9587, 0.9905], ["Ga", 0.0001, 0.7567, 0.0048], ["Ga", 0.223, 0.5422, 0.0047], ["Ga", 0.4962, 0.2661, 0.9953], ["Ga", 0.7809, 0.97, 0.9992], ["Ga", 0.4729, 0.7396, 0.9928], ["Ga", 0.7523, 0.5323, 0.0082], ["O", 0.7315, 0.6113, 0.9639], ["O", 0.9742, 0.8059, 0.6995], ["Al", 0.7112, 0.9423, 0.9026], ["Al", 0.7397, 0.1196, 0.8417], ["Al", 0.9487, 0.2827, 0.5689], ["O", 0.7142, 0.3947, 0.7504], ["O", 0.381, 0.3785, 0.5851], ["O", 0.126, 0.1125, 0.471], ["O", 0.6427, 0.0789, 0.8805], ["Al", 0.541, 0.343, 0.8259], ["O", 0.7778, 0.3488, 0.669], ["Al", 0.9056, 0.8746, 0.9384], ["O", 0.8818, 0.1405, 0.8638], ["O", 0.5656, 0.25, 0.7875], ["O", 0.446, 0.0204, 0.7848], ["Al", 0.1402, 0.6078, 0.6143], ["Al", 0.3498, 0.9342, 0.7667], ["O", 0.6001, 0.873, 0.921], ["Al", 0.757, 0.4033, 0.8019], ["Al", 0.9271, 0.5729, 0.6529], ["O", 0.0426, 0.6678, 0.6536], ["Al", 0.0602, 0.11, 0.5191], ["Al", 0.8679, 0.7851, 0.7372], ["O", 0.3185, 0.0172, 0.6611], ["Al", 0.8963, 0.2084, 0.7337], ["Al", 0.347, 0.7657, 0.5884], ["Al", 0.1714, 0.1677, 0.5868], ["O", 0.4174, 0.3866, 0.9862], ["Al", 0.5176, 0.4391, 0.5911], ["O", 0.3378, 0.2879, 0.664], ["O", 0.5848, 0.4516, 0.933], ["Al", 0.2275, 0.5285, 0.7388], ["O", 0.641, 0.8917, 0.5924], ["O", 0.8074, 0.8113, 0.906], ["Al", 0.4652, 0.8919, 0.9186], ["O", 0.3639, 0.8644, 0.7176], ["O", 0.5136, 0.4889, 0.5358], ["O", 0.6717, 0.628, 0.8796], ["O", 0.9858, 0.4701, 0.6232], ["O", 0.208, 0.9715, 0.7752], ["O", 0.6197, 0.55, 0.5948], ["O", 0.8923, 0.5735, 0.8902], ["O", 0.8, 0.9577, 0.8512], ["O", 0.6848, 0.0647, 0.7946], ["Al", 0.4916, 0.5074, 0.6947], ["O", 0.5198, 0.3678, 0.7147], ["O", 0.1832, 0.7844, 0.8323], ["O", 0.6737, 0.6729, 0.5179], ["Al", 0.7576, 0.8436, 0.818], ["Al", 0.8094, 0.4249, 0.7116], ["O", 0.9967, 0.968, 0.907], ["Al", 0.9704, 0.833, 0.6441], ["Al", 0.6337, 0.3244, 0.9171], ["O", 0.4991, 0.1325, 0.6434], ["Al", 0.6271, 0.5884, 0.9298], ["Al", 0.2869, 0.076, 0.8974], ["Al", 0.147, 0.9047, 0.5737], ["O", 0.8374, 0.7231, 0.8306], ["Al", 0.3802, 0.3257, 0.715], ["Al", 0.5748, 0.6174, 0.5474], ["O", 0.458, 0.4826, 0.6421], ["O", 0.3676, 0.1953, 0.884], ["Al", 0.7807, 0.0315, 0.754], ["Al", 0.8166, 0.2221, 0.6519], ["Al", 0.6269, 0.5964, 0.8278], ["Al", 0.7464, 0.3243, 0.569], ["Al", 0.6466, 0.9738, 0.5477], ["O", 0.279, 0.5812, 0.7876], ["Al", 0.9209, 0.6203, 0.8055], ["O", 0.3241, 0.2391, 0.7492], ["O", 0.3208, 0.3615, 0.499], ["O", 0.646, 0.7394, 0.6443], ["Al", 0.2001, 0.2623, 0.7717], ["Al", 0.7874, 0.8842, 0.5981], ["O", 0.9725, 0.2173, 0.5251], ["O", 0.5003, 0.6299, 0.9531], ["O", 0.1058, 0.6449, 0.4841], ["Al", 0.4828, 0.7792, 0.8292], ["O", 0.8202, 0.8874, 0.7715], ["O", 0.7331, 0.7548, 0.7162], ["Al", 0.3555, 0.3337, 0.8737], ["O", 0.6307, 0.1249, 0.477], ["O", 0.8611, 0.494, 0.8073], ["O", 0.4281, 0.0279, 0.9106], ["O", 0.0927, 0.3223, 0.6818], ["Al", 0.3739, 0.5388, 0.8286], ["Al", 0.0196, 0.693, 0.5258], ["O", 0.4046, 0.3957, 0.8254], ["O", 0.9009, 0.8788, 0.9938], ["O", 0.7949, 0.9902, 0.9432], ["O", 0.8642, 0.5505, 0.6982], ["O", 0.0506, 0.5839, 0.8295], ["O", 0.6221, 0.1097, 0.5663], ["Al", 0.9388, 0.01, 0.8591], ["O", 0.41, 0.8163, 0.875], ["O", 0.206, 0.2202, 0.5328], ["O", 0.9941, 0.7576, 0.9459], ["O", 0.7098, 0.2794, 0.52], ["O", 0.0914, 0.1912, 0.7437], ["O", 0.6335, 0.4508, 0.826], ["O", 0.8275, 0.6013, 0.615], ["O", 0.1149, 0.6393, 0.9907], ["O", 0.7912, 0.9485, 0.5489], ["Al", 0.6124, 0.0678, 0.6839], ["Al", 0.1612, 0.9282, 0.8233], ["O", 0.4849, 0.7175, 0.5705], ["O", 0.1524, 0.131, 0.6423], ["Al", 0.1718, 0.9953, 0.6611], ["O", 0.9311, 0.1766, 0.6808], ["Al", 0.2649, 0.8169, 0.8785], ["Al", 0.5142, 0.1453, 0.8992], ["O", 0.9725, 0.9984, 0.5042], ["Al", 0.3328, 0.4141, 0.6343], ["O", 0.5595, 0.219, 0.9455], ["O", 0.5526, 0.2793, 0.8733], ["Al", 0.3401, 0.2776, 0.5478], ["Al", 0.8616, 0.2834, 0.873], ["O", 0.7735, 0.2749, 0.8279], ["O", 0.7005, 0.1366, 0.6483], ["O", 0.2913, 0.5362, 0.955], ["Al", 0.6021, 0.1803, 0.6123], ["Al", 0.1083, 0.6748, 0.9381], ["Al", 0.437, 0.4878, 0.9498], ["O", 0.5587, 0.9319, 0.673], ["O", 0.0331, 0.9885, 0.8174], ["O", 0.9246, 0.3515, 0.7366], ["Al", 0.6949, 0.8594, 0.6806], ["O", 0.4206, 0.8179, 0.6319], ["O", 0.9935, 0.3519, 0.872], ["O", 0.9626, 0.6895, 0.7597], ["Al", 0.1811, 0.6409, 0.8248], ["O", 0.4739, 0.2551, 0.526], ["O", 0.5569, 0.1459, 0.7233], ["O", 0.0431, 0.6221, 0.5746], ["O", 0.0299, 0.1389, 0.9694], ["O", 0.1632, 0.2296, 0.8198], ["O", 0.0963, 0.0227, 0.705], ["O", 0.3153, 0.178, 0.592], ["O", 0.1056, 0.5469, 0.9108], ["O", 0.3923, 0.4534, 0.8995], ["O", 0.1126, 0.0472, 0.5654], ["Al", 0.0677, 0.0469, 0.7598], ["Al", 0.9279, 0.8893, 0.5351], ["Al", 0.0769, 0.1727, 0.6872], ["O", 0.9374, 0.5616, 0.518], ["O", 0.8355, 0.2311, 0.5978], ["O", 0.2597, 0.6681, 0.6042], ["O", 0.3863, 0.7996, 0.7879], ["O", 0.1677, 0.3994, 0.7593], ["Al", 0.0556, 0.4, 0.726], ["O", 0.3407, 0.4707, 0.7107], ["Al", 0.6288, 0.2785, 0.7366], ["O", 0.4792, 0.6459, 0.7238], ["Al", 0.8092, 0.6824, 0.8837], ["Al", 0.2456, 0.5026, 0.9053], ["O", 0.4846, 0.6297, 0.8296], ["O", 0.075, 0.2821, 0.5958], ["Al", 0.3582, 0.1538, 0.6419], ["Al", 0.4161, 0.9124, 0.671], ["O", 0.772, 0.3149, 0.9112], ["O", 0.282, 0.877, 0.569], ["O", 0.6193, 0.8156, 0.8253], ["O", 0.2718, 0.5901, 0.8619], ["Al", 0.0651, 0.6826, 0.7132], ["Al", 0.0904, 0.3804, 0.6338], ["Al", 0.004, 0.5038, 0.8756], ["Al", 0.6902, 0.6016, 0.6378], ["O", 0.5433, 0.9504, 0.5146], ["Al", 0.0883, 0.0641, 0.932], ["O", 0.7558, 0.1906, 0.7349], ["O", 0.6165, 0.321, 0.5953], ["O", 0.1451, 0.1487, 0.8942], ["Al", 0.5499, 0.7939, 0.6106], ["O", 0.1037, 0.8972, 0.6302], ["Al", 0.6351, 0.6502, 0.7295], ["O", 0.9216, 0.8382, 0.5909], ["O", 0.7157, 0.9843, 0.7101], ["O", 0.6364, 0.5546, 0.6869], ["O", 0.2434, 0.9605, 0.8655], ["O", 0.2084, 0.7573, 0.919], ["Al", 0.1208, 0.2708, 0.8666], ["Al", 0.3597, 0.7268, 0.7395], ["O", 0.8939, 0.7696, 0.5077], ["Al", 0.9214, 0.534, 0.5726], ["O", 0.0698, 0.8278, 0.5391], ["O", 0.3983, 0.8581, 0.9667], ["Al", 0.5954, 0.1895, 0.5228], ["O", 0.2158, 0.3697, 0.8828], ["O", 0.9202, 0.0801, 0.758], ["O", 0.1997, 0.4712, 0.6291], ["O", 0.8637, 0.4043, 0.5627], ["O", 0.0881, 0.537, 0.7156], ["Al", 0.5502, 0.1077, 0.7758], ["O", 0.8171, 0.8801, 0.6505], ["O", 0.2242, 0.0192, 0.9449], ["O", 0.6699, 0.6264, 0.7788], ["O", 0.2203, 0.6848, 0.7254]]}, "definitions": "The barrier for holes is the channel's valence edge less the insulator's, and that for electrons is the insulator's conduction edge less the channel's. By our own rule, the glass's valence edge passes over one filled level for every 20 anions, which in oxides usually puts it 0.2 to 0.7 eV under the highest, and with nitrogen can put it further. Its conduction edge passes over up to as many empty levels that are spread over fewer than ten atoms.", "run_times": ["r²SCAN and HSE06 on the channel's crystal in our DFT code (8 atoms): 64 s on 16 vCPUs (AMD EPYC).", "melt, quench and vibrations of the glass with PET-MAD, 6 runs (125 atoms): 1,840 to 2,189 s each on 4 vCPUs (Intel Xeon).", "r²SCAN relaxation of the glass in our DFT code, 6 runs (125 atoms): 111 to 282 s each on 16 vCPUs (AMD EPYC, Intel Xeon).", "levels of the glass in our DFT code, once with HSE06 and twice with dielectric-dependent PBE0, 6 runs (125 atoms): 141 to 354 s each on 16 vCPUs (AMD EPYC, Intel Xeon).", "melt and quench of the insulator on the channel with PET-MAD, 10 runs (285 atoms): 723 to 1,754 s each on 16 vCPUs (AMD EPYC, Intel Xeon).", "r²SCAN relaxation of the stack in our DFT code, 10 runs (285 atoms): 217 to 1,145 s each on 16 vCPUs (AMD EPYC, Intel Xeon)."]}